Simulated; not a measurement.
{"material": "amorphous Si₀.₆Ta₀.₄O₁.₈₉N₀.₂₁ on 4H-SiC", "family": "amorphous insulators on GaN and silicon carbide", "design": {"channel": "4H-SiC", "host": "Si", "guest": "Ta", "share": 0.4, "nitrogen": 0.1}, "what": "one periodic stack of amorphous Si₀.₆Ta₀.₄O₁.₈₉N₀.₂₁ and 4H-SiC(0001), with two interfaces", "formula": "Ta14C120H24N8O77Si141", "method": "Quenched from the melt with the learned potential PET-MAD, and partly relaxed in r²SCAN with the channel's inner planes held. The barriers use this stack's line-up, HSE06 edges for the channel, and dielectric-dependent PBE0 edges for the vibrating glass. The channel is two mirrored halves, whose backs are capped with hydrogen and face each other across a gap.", "check_against_measurements": {"summary": "Barriers for holes were compared with 18 photoemission values from three groups, mostly of simple oxides on GaN. A change of insulator within one group's values was 0.63 eV off, against 1.03 eV for predicting no change, but among the metal oxides alone it was hardly better than predicting no change. Barriers for electrons failed the same check (1.6 eV off, no better than no change), and oxynitrides, the interface's own dipole and the other properties are unchecked.", "properties": {"barrier for holes": {"bar": "missed, with an error in a change of 0.63 eV, where 0.5 was allowed and predicting no change gives 1.03", "least_change_taken_as_resolved": "0.65 eV"}}, "failed": {"barrier for electrons": "an error in a change of 1.63 eV, against a bar of 0.50 and 1.60 for predicting no change"}}, "known_limit": "Against 12 measured cases on GaN and SiC, ten of this method's conduction edges were within about 0.8 eV, as often high as low. MgO's was about 3 eV too low, and that of an oxide of Al and Ti 1.5 eV too high. So a change in the barrier for electrons between insulators was no better than predicting none.", "caveats": ["By our own rule, a cell is partly crystallised if its cations' strongest Bragg peak is over half a perfect crystal's. Glassy ones have 0.15 to 0.4 of it, and some lie between.", "The hybrid's gaps of these glasses can miss those of real films by about 2 eV either way. Silica's is 9.9 eV against a measured 8.9 (Afanas'ev and Stesmans, 2000), and MgO's barriers on GaN are 2.3 eV for holes and 0.1 for electrons, against a measured 1.2 and 2.8 (Supardan and colleagues, 2019)."], "against_photoemission": "This very pair wasn't compared. In the check's SiO₂ on 4H-SiC, the insulator's conduction edge over the channel's valence edge is 0.13 eV above one group's measured value, and the barrier for holes is 0.88 eV above one group's measured value. Nitrogen moves the valence edge, and this design may miss by another amount.", "quench_ps": 13.8, "partly_crystallised": false, "strongest_bragg_peak_of_the_cations": 0.248, "barriers_ev": {"electrons": 1.102, "holes": 2.057}, "r2scan_gap_at_one_k_point_ev": 1.873, "largest_force_left_ev_angstrom": 0.117, "structure_from_learned_potential": {"lattice_angstrom": [[9.228, 5.328, 0.0], [-9.228, 5.328, 0.0], [0.0, 0.0, 47.031]], "sites_fractional": [["Si", 0.0026, 0.5135, 0.5833], ["Si", 0.1714, 0.8397, 0.5818], ["Si", 0.0015, 0.0042, 0.5827], ["Si", 0.1762, 0.3412, 0.5828], ["Si", 0.3358, 0.6652, 0.5819], ["Si", 0.3308, 0.1679, 0.5818], ["Si", 0.4978, 0.4982, 0.5813], ["Si", 0.6628, 0.8364, 0.5849], ["Si", 0.4979, 0.005, 0.5811], ["Si", 0.6657, 0.3342, 0.5818], ["Si", 0.8297, 0.6667, 0.5809], ["Si", 0.8335, 0.1756, 0.5832], ["C", 0.1707, 0.6719, 0.5695], ["C", 0.3334, 0.0044, 0.5678], ["C", 0.1654, 0.1695, 0.5689], ["C", 0.3369, 0.5029, 0.5672], ["C", 0.4998, 0.837, 0.5698], ["C", 0.4995, 0.3328, 0.5688], ["C", 0.665, 0.6707, 0.5696], ["C", 0.8324, 0.0042, 0.5716], ["C", 0.6672, 0.1697, 0.5686], ["C", 0.8329, 0.5017, 0.5686], ["C", 0.9991, 0.8346, 0.5697], ["C", 0.0041, 0.3419, 0.5714], ["Si", 0.1674, 0.6673, 0.5292], ["Si", 0.3333, 0.0007, 0.5284], ["Si", 0.1664, 0.1673, 0.5291], ["Si", 0.3339, 0.5002, 0.5283], ["Si", 0.5001, 0.8337, 0.5294], ["Si", 0.4997, 0.3329, 0.5288], ["Si", 0.6661, 0.6678, 0.5292], ["Si", 0.8329, 0.0006, 0.53], ["Si", 0.6668, 0.1673, 0.5288], ["Si", 0.8334, 0.5, 0.5288], ["Si", 0.9998, 0.8335, 0.5292], ["Si", 0.0009, 0.3352, 0.53], ["C", 0.1667, 0.5, 0.5159], ["C", 0.3333, 0.8333, 0.5159], ["C", 0.1667, 1.0, 0.5159], ["C", 0.3333, 0.3333, 0.5159], ["C", 0.5, 0.6667, 0.5159], ["C", 0.5, 0.1667, 0.5159], ["C", 0.6667, 0.5, 0.5159], ["C", 0.8333, 0.8333, 0.5159], ["C", 0.6667, 1.0, 0.5159], ["C", 0.8333, 0.3333, 0.5159], ["C", 0.0, 0.6667, 0.5159], ["C", 0.0, 0.1667, 0.5159], ["Si", 0.1667, 0.5, 0.4756], ["Si", 0.3333, 0.8333, 0.4756], ["Si", 0.1667, 1.0, 0.4756], ["Si", 0.3333, 0.3333, 0.4756], ["Si", 0.5, 0.6667, 0.4756], ["Si", 0.5, 0.1667, 0.4756], ["Si", 0.6667, 0.5, 0.4756], ["Si", 0.8333, 0.8333, 0.4756], ["Si", 0.6667, 1.0, 0.4756], ["Si", 0.8333, 0.3333, 0.4756], ["Si", 0.0, 0.6667, 0.4756], ["Si", 0.0, 0.1667, 0.4756], ["C", 0.1667, 0.6667, 0.4622], ["C", 0.3333, 0.0, 0.4622], ["C", 0.1667, 0.1667, 0.4622], ["C", 0.3333, 0.5, 0.4622], ["C", 0.5, 0.8333, 0.4622], ["C", 0.5, 0.3333, 0.4622], ["C", 0.6667, 0.6667, 0.4622], ["C", 0.8333, 0.0, 0.4622], ["C", 0.6667, 0.1667, 0.4622], ["C", 0.8333, 0.5, 0.4622], ["C", 0.0, 0.8333, 0.4622], ["C", 0.0, 0.3333, 0.4622], ["Si", 0.1667, 0.6667, 0.4221], ["Si", 0.3333, 0.0, 0.4221], ["Si", 0.1667, 0.1667, 0.4221], ["Si", 0.3333, 0.5, 0.4221], ["Si", 0.5, 0.8333, 0.4221], ["Si", 0.5, 0.3333, 0.4221], ["Si", 0.6667, 0.6667, 0.4221], ["Si", 0.8333, 0.0, 0.4221], ["Si", 0.6667, 0.1667, 0.4221], ["Si", 0.8333, 0.5, 0.4221], ["Si", 0.0, 0.8333, 0.4221], ["Si", 0.0, 0.3333, 0.4221], ["C", 1.0, 0.5, 0.4088], ["C", 0.1667, 0.8333, 0.4088], ["C", 0.0, 0.0, 0.4088], ["C", 0.1667, 0.3333, 0.4088], ["C", 0.3333, 0.6667, 0.4088], ["C", 0.3333, 0.1667, 0.4088], ["C", 0.5, 0.5, 0.4088], ["C", 0.6667, 0.8333, 0.4088], ["C", 0.5, 1.0, 0.4088], ["C", 0.6667, 0.3333, 0.4088], ["C", 0.8333, 0.6667, 0.4088], ["C", 0.8333, 0.1667, 0.4088], ["Si", 1.0, 0.5, 0.3685], ["Si", 0.1667, 0.8333, 0.3685], ["Si", 0.0, 0.0, 0.3685], ["Si", 0.1667, 0.3333, 0.3685], ["Si", 0.3333, 0.6667, 0.3685], ["Si", 0.3333, 0.1667, 0.3685], ["Si", 0.5, 0.5, 0.3685], ["Si", 0.6667, 0.8333, 0.3685], ["Si", 0.5, 1.0, 0.3685], ["Si", 0.6667, 0.3333, 0.3685], ["Si", 0.8333, 0.6667, 0.3685], ["Si", 0.8333, 0.1667, 0.3685], ["C", 0.1667, 0.6667, 0.3551], ["C", 0.3333, 0.0, 0.3551], ["C", 0.1667, 0.1667, 0.3551], ["C", 0.3333, 0.5, 0.3551], ["C", 0.5, 0.8333, 0.3551], ["C", 0.5, 0.3333, 0.3551], ["C", 0.6667, 0.6667, 0.3551], ["C", 0.8333, 0.0, 0.3551], ["C", 0.6667, 0.1667, 0.3551], ["C", 0.8333, 0.5, 0.3551], ["C", 0.0, 0.8333, 0.3551], ["C", 0.0, 0.3333, 0.3551], ["H", 0.1667, 0.6667, 0.3324], ["H", 0.3333, 0.0, 0.3324], ["H", 0.1667, 0.1667, 0.3324], ["H", 0.3333, 0.5, 0.3324], ["H", 0.5, 0.8333, 0.3324], ["H", 0.5, 0.3333, 0.3324], ["H", 0.6667, 0.6667, 0.3324], ["H", 0.8333, 0.0, 0.3324], ["H", 0.6667, 0.1667, 0.3324], ["H", 0.8333, 0.5, 0.3324], ["H", 0.0, 0.8333, 0.3324], ["H", 0.0, 0.3333, 0.3324], ["Si", 0.001, 0.5038, 0.0004], ["Si", 0.1676, 0.8369, 0.0021], ["Si", 0.0016, 0.0075, 0.998], ["Si", 0.1793, 0.339, 0.9973], ["Si", 0.3283, 0.6711, 0.9991], ["Si", 0.339, 0.1657, 0.0001], ["Si", 0.5008, 0.5084, 0.0013], ["Si", 0.6676, 0.8364, 0.0018], ["Si", 0.508, 0.0043, 0.9991], ["Si", 0.6631, 0.3387, 0.9998], ["Si", 0.8321, 0.6713, 0.0002], ["Si", 0.8338, 0.1728, 0.9993], ["C", 0.1651, 0.6687, 0.015], ["C", 0.3382, 0.001, 0.0136], ["C", 0.171, 0.1696, 0.0118], ["C", 0.3328, 0.5061, 0.0131], ["C", 0.4985, 0.8343, 0.0129], ["C", 0.4983, 0.3377, 0.0138], ["C", 0.6682, 0.6701, 0.0152], ["C", 0.8351, 0.0061, 0.0129], ["C", 0.6686, 0.1735, 0.0134], ["C", 0.8329, 0.5029, 0.0126], ["C", 0.9997, 0.8393, 0.0127], ["C", 0.0065, 0.3365, 0.0112], ["Si", 0.1666, 0.6667, 0.0541], ["Si", 0.3347, 0.0002, 0.0536], ["Si", 0.1673, 0.1673, 0.0528], ["Si", 0.3326, 0.5009, 0.0533], ["Si", 0.4991, 0.8332, 0.0533], ["Si", 0.4996, 0.3339, 0.0537], ["Si", 0.6669, 0.6669, 0.0543], ["Si", 0.8341, 0.0013, 0.0532], ["Si", 0.6668, 0.1678, 0.0534], ["Si", 0.833, 0.5004, 0.0533], ["Si", 0.9995, 0.8347, 0.0533], ["Si", 0.0018, 0.3338, 0.0527], ["C", 0.1667, 0.5, 0.0668], ["C", 0.3333, 0.8333, 0.0668], ["C", 0.1667, 1.0, 0.0668], ["C", 0.3333, 0.3333, 0.0668], ["C", 0.5, 0.6667, 0.0668], ["C", 0.5, 0.1667, 0.0668], ["C", 0.6667, 0.5, 0.0668], ["C", 0.8333, 0.8333, 0.0668], ["C", 0.6667, 1.0, 0.0668], ["C", 0.8333, 0.3333, 0.0668], ["C", 0.0, 0.6667, 0.0668], ["C", 0.0, 0.1667, 0.0668], ["Si", 0.1667, 0.5, 0.1071], ["Si", 0.3333, 0.8333, 0.1071], ["Si", 0.1667, 1.0, 0.1071], ["Si", 0.3333, 0.3333, 0.1071], ["Si", 0.5, 0.6667, 0.1071], ["Si", 0.5, 0.1667, 0.1071], ["Si", 0.6667, 0.5, 0.1071], ["Si", 0.8333, 0.8333, 0.1071], ["Si", 0.6667, 1.0, 0.1071], ["Si", 0.8333, 0.3333, 0.1071], ["Si", 0.0, 0.6667, 0.1071], ["Si", 0.0, 0.1667, 0.1071], ["C", 0.1667, 0.6667, 0.1205], ["C", 0.3333, 0.0, 0.1205], ["C", 0.1667, 0.1667, 0.1205], ["C", 0.3333, 0.5, 0.1205], ["C", 0.5, 0.8333, 0.1205], ["C", 0.5, 0.3333, 0.1205], ["C", 0.6667, 0.6667, 0.1205], ["C", 0.8333, 0.0, 0.1205], ["C", 0.6667, 0.1667, 0.1205], ["C", 0.8333, 0.5, 0.1205], ["C", 0.0, 0.8333, 0.1205], ["C", 0.0, 0.3333, 0.1205], ["Si", 0.1667, 0.6667, 0.1606], ["Si", 0.3333, 0.0, 0.1606], ["Si", 0.1667, 0.1667, 0.1606], ["Si", 0.3333, 0.5, 0.1606], ["Si", 0.5, 0.8333, 0.1606], ["Si", 0.5, 0.3333, 0.1606], ["Si", 0.6667, 0.6667, 0.1606], ["Si", 0.8333, 0.0, 0.1606], ["Si", 0.6667, 0.1667, 0.1606], ["Si", 0.8333, 0.5, 0.1606], ["Si", 0.0, 0.8333, 0.1606], ["Si", 0.0, 0.3333, 0.1606], ["C", 1.0, 0.5, 0.1739], ["C", 0.1667, 0.8333, 0.1739], ["C", 0.0, 0.0, 0.1739], ["C", 0.1667, 0.3333, 0.1739], ["C", 0.3333, 0.6667, 0.1739], ["C", 0.3333, 0.1667, 0.1739], ["C", 0.5, 0.5, 0.1739], ["C", 0.6667, 0.8333, 0.1739], ["C", 0.5, 1.0, 0.1739], ["C", 0.6667, 0.3333, 0.1739], ["C", 0.8333, 0.6667, 0.1739], ["C", 0.8333, 0.1667, 0.1739], ["Si", 1.0, 0.5, 0.2141], ["Si", 0.1667, 0.8333, 0.2141], ["Si", 0.0, 0.0, 0.2141], ["Si", 0.1667, 0.3333, 0.2141], ["Si", 0.3333, 0.6667, 0.2141], ["Si", 0.3333, 0.1667, 0.2141], ["Si", 0.5, 0.5, 0.2141], ["Si", 0.6667, 0.8333, 0.2141], ["Si", 0.5, 1.0, 0.2141], ["Si", 0.6667, 0.3333, 0.2141], ["Si", 0.8333, 0.6667, 0.2141], ["Si", 0.8333, 0.1667, 0.2141], ["C", 0.1667, 0.6667, 0.2276], ["C", 0.3333, 0.0, 0.2276], ["C", 0.1667, 0.1667, 0.2276], ["C", 0.3333, 0.5, 0.2276], ["C", 0.5, 0.8333, 0.2276], ["C", 0.5, 0.3333, 0.2276], ["C", 0.6667, 0.6667, 0.2276], ["C", 0.8333, 0.0, 0.2276], ["C", 0.6667, 0.1667, 0.2276], ["C", 0.8333, 0.5, 0.2276], ["C", 0.0, 0.8333, 0.2276], ["C", 0.0, 0.3333, 0.2276], ["H", 0.1667, 0.6667, 0.2503], ["H", 0.3333, 0.0, 0.2503], ["H", 0.1667, 0.1667, 0.2503], ["H", 0.3333, 0.5, 0.2503], ["H", 0.5, 0.8333, 0.2503], ["H", 0.5, 0.3333, 0.2503], ["H", 0.6667, 0.6667, 0.2503], ["H", 0.8333, 0.0, 0.2503], ["H", 0.6667, 0.1667, 0.2503], ["H", 0.8333, 0.5, 0.2503], ["H", 0.0, 0.8333, 0.2503], ["H", 0.0, 0.3333, 0.2503], ["O", 0.222, 0.3498, 0.9625], ["Si", 0.1473, 0.6755, 0.9534], ["O", 0.0403, 0.2665, 0.7585], ["O", 0.2013, 0.8665, 0.7119], ["N", 0.4964, 0.4856, 0.6181], ["O", 0.9205, 0.9013, 0.7715], ["O", 0.1999, 0.1183, 0.7363], ["O", 0.6704, 0.8238, 0.9674], ["O", 0.1097, 0.6115, 0.8377], ["O", 0.4948, 0.4748, 0.8267], ["O", 0.2178, 0.3639, 0.616], ["N", 0.6166, 0.8476, 0.8572], ["Ta", 0.3486, 0.2863, 0.8241], ["Si", 0.6659, 0.6808, 0.9535], ["O", 0.5648, 0.1789, 0.9228], ["N", 0.1806, 0.2891, 0.8112], ["O", 0.0979, 0.9394, 0.9182], ["O", 0.663, 0.6909, 0.9201], ["Si", 0.3562, 0.515, 0.6344], ["Si", 0.8861, 0.7629, 0.7937], ["O", 0.1718, 0.096, 0.6767], ["Si", 0.0708, 0.6982, 0.7141], ["N", 0.6691, 0.3461, 0.6192], ["Ta", 0.2725, 0.0659, 0.7061], ["O", 0.5409, 0.0126, 0.9652], ["O", 0.3104, 0.4257, 0.7575], ["Si", 0.4348, 0.8948, 0.8905], ["Ta", 0.1929, 0.2392, 0.7695], ["Si", 0.7852, 0.8778, 0.7507], ["N", 0.3548, 0.199, 0.7882], ["O", 0.4581, 0.8536, 0.6574], ["O", 0.0091, 0.7805, 0.8154], ["Si", 0.4693, 0.1311, 0.7843], ["O", 0.121, 0.4281, 0.7146], ["O", 0.3432, 0.6431, 0.6159], ["O", 0.7456, 0.7484, 0.8093], ["O", 0.2848, 0.4922, 0.8591], ["O", 0.0672, 0.2196, 0.9044], ["O", 0.8439, 0.627, 0.7719], ["Ta", 0.4631, 0.8186, 0.7775], ["O", 0.8081, 0.6748, 0.9656], ["N", 0.9731, 0.3025, 0.8543], ["O", 0.3537, 0.5204, 0.9159], ["O", 0.7018, 0.9063, 0.6742], ["Si", 0.5761, 0.8008, 0.6517], ["O", 0.0148, 0.8074, 0.6573], ["O", 0.3479, 0.0225, 0.6633], ["O", 0.1006, 0.4832, 0.7916], ["O", 0.8753, 0.3914, 0.659], ["O", 0.2299, 0.467, 0.6603], ["Si", 0.4986, 0.2487, 0.9443], ["Si", 0.2706, 0.5516, 0.8908], ["O", 0.8264, 0.1812, 0.9647], ["Si", 0.3699, 0.4315, 0.9421], ["O", 0.295, 0.6717, 0.9642], ["O", 0.4911, 0.6308, 0.6578], ["Si", 0.1495, 0.8378, 0.9034], ["Ta", 0.7825, 0.0782, 0.6968], ["O", 0.7081, 0.7117, 0.7382], ["O", 0.1829, 0.8602, 0.6161], ["O", 0.449, 0.7169, 0.8091], ["O", 0.6005, 0.2301, 0.7628], ["Ta", 0.1585, 0.489, 0.7548], ["O", 0.0029, 0.5592, 0.6174], ["Si", 0.7875, 0.6138, 0.7392], ["O", 0.8027, 0.639, 0.6162], ["Ta", 0.9966, 0.0401, 0.922], ["N", 0.5078, 0.5348, 0.9652], ["Si", 0.6288, 0.2721, 0.7297], ["Si", 0.4767, 0.0064, 0.6493], ["O", 0.3398, 0.7226, 0.8848], ["Si", 0.7498, 0.2664, 0.6387], ["Ta", 0.0578, 0.4036, 0.6785], ["O", 0.6932, 0.6638, 0.8679], ["O", 0.3623, 0.1539, 0.966], ["O", 0.0886, 0.7991, 0.871], ["O", 0.7244, 0.2056, 0.7159], ["O", 0.2776, 0.895, 0.829], ["O", 0.9119, 0.9408, 0.8851], ["O", 0.0555, 0.6091, 0.6833], ["O", 0.1098, 0.6919, 0.9211], ["O", 0.0069, 0.0272, 0.9634], ["O", 0.4952, 0.0237, 0.6154], ["Si", 0.117, 0.7654, 0.8388], ["O", 0.1634, 0.8222, 0.9677], ["O", 0.6555, 0.8958, 0.7654], ["Ta", 0.5986, 0.6873, 0.837], ["O", 0.9204, 0.6991, 0.7168], ["O", 0.0188, 0.0047, 0.6176], ["O", 0.3503, 0.1522, 0.851], ["O", 0.4279, 0.3312, 0.9269], ["O", 0.6396, 0.1359, 0.6607], ["O", 0.5285, 0.1262, 0.8158], ["Ta", 0.6886, 0.1013, 0.934], ["Ta", 0.1654, 0.0008, 0.6403], ["N", 0.9473, 0.1974, 0.6776], ["O", 0.7295, 0.5337, 0.6618], ["O", 0.3467, 0.6793, 0.7524], ["O", 0.642, 0.3413, 0.9652], ["O", 0.6984, 0.4473, 0.7281], ["O", 0.8291, 0.239, 0.9072], ["O", 0.323, 0.9356, 0.9051], ["O", 0.8444, 0.9996, 0.726], ["O", 0.101, 0.4712, 0.8991], ["O", 0.4085, 0.9642, 0.7723], ["Si", 0.6479, 0.492, 0.6309], ["O", 0.4969, 0.0097, 0.8647], ["Ta", 0.7121, 0.8356, 0.8904], ["Ta", 0.1216, 0.4345, 0.8325], ["Ta", 0.9308, 0.6129, 0.6502], ["O", 0.5702, 0.9221, 0.9103], ["O", 0.8205, 0.1973, 0.6177], ["O", 0.083, 0.6125, 0.7406], ["O", 0.8, 0.9902, 0.9253], ["Si", 0.9823, 0.3045, 0.8903], ["O", 0.6519, 0.8388, 0.6197], ["Si", 0.4114, 0.0446, 0.8415], ["O", 0.4733, 0.1944, 0.7122], ["O", 0.0127, 0.5256, 0.9657], ["O", 0.3099, 0.1485, 0.6164]]}, "structure_after_r2scan": {"lattice_angstrom": [[9.228, 5.328, 0.0], [-9.228, 5.328, 0.0], [0.0, 0.0, 47.031]], "sites_fractional": [["Si", 0.002, 0.5098, 0.5833], ["Si", 0.1706, 0.8364, 0.5817], ["Si", 0.0004, 0.0008, 0.583], ["Si", 0.1746, 0.338, 0.5828], ["Si", 0.3349, 0.6619, 0.5824], ["Si", 0.3297, 0.1645, 0.5821], ["Si", 0.4975, 0.4949, 0.5817], ["Si", 0.6623, 0.8333, 0.5848], ["Si", 0.4968, 0.0011, 0.5811], ["Si", 0.6653, 0.3308, 0.5819], ["Si", 0.8295, 0.6639, 0.5812], ["Si", 0.8324, 0.1717, 0.5832], ["C", 0.1702, 0.6688, 0.5696], ["C", 0.3329, 0.0016, 0.5679], ["C", 0.1646, 0.1668, 0.5691], ["C", 0.3362, 0.5001, 0.5675], ["C", 0.4988, 0.8336, 0.5699], ["C", 0.4989, 0.3299, 0.5689], ["C", 0.6647, 0.6681, 0.5698], ["C", 0.832, 0.0014, 0.5717], ["C", 0.6662, 0.1663, 0.5687], ["C", 0.8325, 0.4992, 0.5687], ["C", 0.9984, 0.8319, 0.5698], ["C", 0.0029, 0.3386, 0.5715], ["Si", 0.1675, 0.6669, 0.5292], ["Si", 0.3332, 0.0004, 0.5285], ["Si", 0.1663, 0.1668, 0.5292], ["Si", 0.3341, 0.4999, 0.5285], ["Si", 0.4998, 0.8329, 0.5294], ["Si", 0.4995, 0.3322, 0.5289], ["Si", 0.6659, 0.6673, 0.5293], ["Si", 0.8329, 0.0001, 0.53], ["Si", 0.6665, 0.1668, 0.5288], ["Si", 0.8333, 0.4995, 0.5288], ["Si", 0.9996, 0.833, 0.5292], ["Si", 0.0008, 0.3347, 0.53], ["C", 0.1667, 0.5, 0.5159], ["C", 0.3333, 0.8333, 0.5159], ["C", 0.1667, 1.0, 0.5159], ["C", 0.3333, 0.3333, 0.5159], ["C", 0.5, 0.6667, 0.5159], ["C", 0.5, 0.1667, 0.5159], ["C", 0.6667, 0.5, 0.5159], ["C", 0.8333, 0.8333, 0.5159], ["C", 0.6667, 1.0, 0.5159], ["C", 0.8333, 0.3333, 0.5159], ["C", 0.0, 0.6667, 0.5159], ["C", 0.0, 0.1667, 0.5159], ["Si", 0.1667, 0.5, 0.4756], ["Si", 0.3333, 0.8333, 0.4756], ["Si", 0.1667, 1.0, 0.4756], ["Si", 0.3333, 0.3333, 0.4756], ["Si", 0.5, 0.6667, 0.4756], ["Si", 0.5, 0.1667, 0.4756], ["Si", 0.6667, 0.5, 0.4756], ["Si", 0.8333, 0.8333, 0.4756], ["Si", 0.6667, 1.0, 0.4756], ["Si", 0.8333, 0.3333, 0.4756], ["Si", 0.0, 0.6667, 0.4756], ["Si", 0.0, 0.1667, 0.4756], ["C", 0.1667, 0.6667, 0.4622], ["C", 0.3333, 0.0, 0.4622], ["C", 0.1667, 0.1667, 0.4622], ["C", 0.3333, 0.5, 0.4622], ["C", 0.5, 0.8333, 0.4622], ["C", 0.5, 0.3333, 0.4622], ["C", 0.6667, 0.6667, 0.4622], ["C", 0.8333, 0.0, 0.4622], ["C", 0.6667, 0.1667, 0.4622], ["C", 0.8333, 0.5, 0.4622], ["C", 0.0, 0.8333, 0.4622], ["C", 0.0, 0.3333, 0.4622], ["Si", 0.1667, 0.6667, 0.4221], ["Si", 0.3333, 0.0, 0.4221], ["Si", 0.1667, 0.1667, 0.4221], ["Si", 0.3333, 0.5, 0.4221], ["Si", 0.5, 0.8333, 0.4221], ["Si", 0.5, 0.3333, 0.4221], ["Si", 0.6667, 0.6667, 0.4221], ["Si", 0.8333, 0.0, 0.4221], ["Si", 0.6667, 0.1667, 0.4221], ["Si", 0.8333, 0.5, 0.4221], ["Si", 0.0, 0.8333, 0.4221], ["Si", 0.0, 0.3333, 0.4221], ["C", 1.0, 0.5, 0.4088], ["C", 0.1667, 0.8333, 0.4088], ["C", 0.0, 0.0, 0.4088], ["C", 0.1667, 0.3333, 0.4088], ["C", 0.3333, 0.6667, 0.4088], ["C", 0.3333, 0.1667, 0.4088], ["C", 0.5, 0.5, 0.4088], ["C", 0.6667, 0.8333, 0.4088], ["C", 0.5, 1.0, 0.4088], ["C", 0.6667, 0.3333, 0.4088], ["C", 0.8333, 0.6667, 0.4088], ["C", 0.8333, 0.1667, 0.4088], ["Si", 1.0, 0.5, 0.3685], ["Si", 0.1667, 0.8333, 0.3685], ["Si", 0.0, 0.0, 0.3685], ["Si", 0.1667, 0.3333, 0.3685], ["Si", 0.3333, 0.6667, 0.3685], ["Si", 0.3333, 0.1667, 0.3685], ["Si", 0.5, 0.5, 0.3685], ["Si", 0.6667, 0.8333, 0.3685], ["Si", 0.5, 1.0, 0.3685], ["Si", 0.6667, 0.3333, 0.3685], ["Si", 0.8333, 0.6667, 0.3685], ["Si", 0.8333, 0.1667, 0.3685], ["C", 0.1667, 0.6667, 0.3551], ["C", 0.3333, 0.0, 0.3551], ["C", 0.1667, 0.1667, 0.3551], ["C", 0.3333, 0.5, 0.3551], ["C", 0.5, 0.8333, 0.3551], ["C", 0.5, 0.3333, 0.3551], ["C", 0.6667, 0.6667, 0.3551], ["C", 0.8333, 0.0, 0.3551], ["C", 0.6667, 0.1667, 0.3551], ["C", 0.8333, 0.5, 0.3551], ["C", 0.0, 0.8333, 0.3551], ["C", 0.0, 0.3333, 0.3551], ["H", 0.1667, 0.6667, 0.3324], ["H", 0.3333, 0.0, 0.3324], ["H", 0.1667, 0.1667, 0.3324], ["H", 0.3333, 0.5, 0.3324], ["H", 0.5, 0.8333, 0.3324], ["H", 0.5, 0.3333, 0.3324], ["H", 0.6667, 0.6667, 0.3324], ["H", 0.8333, 0.0, 0.3324], ["H", 0.6667, 0.1667, 0.3324], ["H", 0.8333, 0.5, 0.3324], ["H", 0.0, 0.8333, 0.3324], ["H", 0.0, 0.3333, 0.3324], ["Si", 0.9994, 0.5001, 0.0007], ["Si", 0.1661, 0.8327, 0.002], ["Si", 0.0008, 0.0029, 0.9982], ["Si", 0.1775, 0.3346, 0.9977], ["Si", 0.3274, 0.6669, 0.9998], ["Si", 0.338, 0.1618, 0.0004], ["Si", 0.4986, 0.5031, 0.0018], ["Si", 0.6656, 0.8318, 0.0018], ["Si", 0.5058, 0.9994, 0.9995], ["Si", 0.6621, 0.335, 0.0], ["Si", 0.8309, 0.6676, 0.0005], ["Si", 0.8319, 0.1678, 0.9992], ["C", 0.164, 0.6655, 0.0151], ["C", 0.3362, 0.9968, 0.0137], ["C", 0.1698, 0.1657, 0.012], ["C", 0.3313, 0.5021, 0.0135], ["C", 0.4977, 0.8307, 0.0133], ["C", 0.4974, 0.3339, 0.0141], ["C", 0.6667, 0.6665, 0.0153], ["C", 0.8338, 0.0019, 0.0127], ["C", 0.6675, 0.17, 0.0133], ["C", 0.8317, 0.4997, 0.0127], ["C", 0.9989, 0.8356, 0.0127], ["C", 0.0044, 0.3325, 0.011], ["Si", 0.1664, 0.6663, 0.0542], ["Si", 0.3343, 0.9993, 0.0536], ["Si", 0.1672, 0.1666, 0.0528], ["Si", 0.3323, 0.5003, 0.0535], ["Si", 0.4988, 0.8324, 0.0534], ["Si", 0.4993, 0.3332, 0.0537], ["Si", 0.6665, 0.6663, 0.0543], ["Si", 0.8338, 0.0006, 0.0531], ["Si", 0.6667, 0.1672, 0.0533], ["Si", 0.8327, 0.4998, 0.0533], ["Si", 0.9994, 0.834, 0.0532], ["Si", 0.0014, 0.3329, 0.0526], ["C", 0.1667, 0.5, 0.0668], ["C", 0.3333, 0.8333, 0.0668], ["C", 0.1667, 1.0, 0.0668], ["C", 0.3333, 0.3333, 0.0668], ["C", 0.5, 0.6667, 0.0668], ["C", 0.5, 0.1667, 0.0668], ["C", 0.6667, 0.5, 0.0668], ["C", 0.8333, 0.8333, 0.0668], ["C", 0.6667, 1.0, 0.0668], ["C", 0.8333, 0.3333, 0.0668], ["C", 0.0, 0.6667, 0.0668], ["C", 0.0, 0.1667, 0.0668], ["Si", 0.1667, 0.5, 0.1071], ["Si", 0.3333, 0.8333, 0.1071], ["Si", 0.1667, 1.0, 0.1071], ["Si", 0.3333, 0.3333, 0.1071], ["Si", 0.5, 0.6667, 0.1071], ["Si", 0.5, 0.1667, 0.1071], ["Si", 0.6667, 0.5, 0.1071], ["Si", 0.8333, 0.8333, 0.1071], ["Si", 0.6667, 1.0, 0.1071], ["Si", 0.8333, 0.3333, 0.1071], ["Si", 0.0, 0.6667, 0.1071], ["Si", 0.0, 0.1667, 0.1071], ["C", 0.1667, 0.6667, 0.1205], ["C", 0.3333, 0.0, 0.1205], ["C", 0.1667, 0.1667, 0.1205], ["C", 0.3333, 0.5, 0.1205], ["C", 0.5, 0.8333, 0.1205], ["C", 0.5, 0.3333, 0.1205], ["C", 0.6667, 0.6667, 0.1205], ["C", 0.8333, 0.0, 0.1205], ["C", 0.6667, 0.1667, 0.1205], ["C", 0.8333, 0.5, 0.1205], ["C", 0.0, 0.8333, 0.1205], ["C", 0.0, 0.3333, 0.1205], ["Si", 0.1667, 0.6667, 0.1606], ["Si", 0.3333, 0.0, 0.1606], ["Si", 0.1667, 0.1667, 0.1606], ["Si", 0.3333, 0.5, 0.1606], ["Si", 0.5, 0.8333, 0.1606], ["Si", 0.5, 0.3333, 0.1606], ["Si", 0.6667, 0.6667, 0.1606], ["Si", 0.8333, 0.0, 0.1606], ["Si", 0.6667, 0.1667, 0.1606], ["Si", 0.8333, 0.5, 0.1606], ["Si", 0.0, 0.8333, 0.1606], ["Si", 0.0, 0.3333, 0.1606], ["C", 1.0, 0.5, 0.1739], ["C", 0.1667, 0.8333, 0.1739], ["C", 0.0, 0.0, 0.1739], ["C", 0.1667, 0.3333, 0.1739], ["C", 0.3333, 0.6667, 0.1739], ["C", 0.3333, 0.1667, 0.1739], ["C", 0.5, 0.5, 0.1739], ["C", 0.6667, 0.8333, 0.1739], ["C", 0.5, 1.0, 0.1739], ["C", 0.6667, 0.3333, 0.1739], ["C", 0.8333, 0.6667, 0.1739], ["C", 0.8333, 0.1667, 0.1739], ["Si", 1.0, 0.5, 0.2141], ["Si", 0.1667, 0.8333, 0.2141], ["Si", 0.0, 0.0, 0.2141], ["Si", 0.1667, 0.3333, 0.2141], ["Si", 0.3333, 0.6667, 0.2141], ["Si", 0.3333, 0.1667, 0.2141], ["Si", 0.5, 0.5, 0.2141], ["Si", 0.6667, 0.8333, 0.2141], ["Si", 0.5, 1.0, 0.2141], ["Si", 0.6667, 0.3333, 0.2141], ["Si", 0.8333, 0.6667, 0.2141], ["Si", 0.8333, 0.1667, 0.2141], ["C", 0.1667, 0.6667, 0.2276], ["C", 0.3333, 0.0, 0.2276], ["C", 0.1667, 0.1667, 0.2276], ["C", 0.3333, 0.5, 0.2276], ["C", 0.5, 0.8333, 0.2276], ["C", 0.5, 0.3333, 0.2276], ["C", 0.6667, 0.6667, 0.2276], ["C", 0.8333, 0.0, 0.2276], ["C", 0.6667, 0.1667, 0.2276], ["C", 0.8333, 0.5, 0.2276], ["C", 0.0, 0.8333, 0.2276], ["C", 0.0, 0.3333, 0.2276], ["H", 0.1667, 0.6667, 0.2503], ["H", 0.3333, 0.0, 0.2503], ["H", 0.1667, 0.1667, 0.2503], ["H", 0.3333, 0.5, 0.2503], ["H", 0.5, 0.8333, 0.2503], ["H", 0.5, 0.3333, 0.2503], ["H", 0.6667, 0.6667, 0.2503], ["H", 0.8333, 0.0, 0.2503], ["H", 0.6667, 0.1667, 0.2503], ["H", 0.8333, 0.5, 0.2503], ["H", 0.0, 0.8333, 0.2503], ["H", 0.0, 0.3333, 0.2503], ["O", 0.221, 0.3416, 0.9631], ["Si", 0.1483, 0.6687, 0.9538], ["O", 0.0368, 0.2388, 0.7585], ["O", 0.2062, 0.8464, 0.7118], ["N", 0.4962, 0.4794, 0.6186], ["O", 0.919, 0.8719, 0.7715], ["O", 0.1985, 0.0902, 0.7366], ["O", 0.6648, 0.8146, 0.9674], ["O", 0.1048, 0.5815, 0.8376], ["O", 0.4893, 0.4435, 0.8276], ["O", 0.2147, 0.36, 0.6162], ["N", 0.6087, 0.8154, 0.8569], ["Ta", 0.3454, 0.2535, 0.8237], ["Si", 0.662, 0.6716, 0.9539], ["O", 0.5634, 0.1667, 0.9236], ["N", 0.1776, 0.2573, 0.8114], ["O", 0.0919, 0.918, 0.9175], ["O", 0.6566, 0.6741, 0.9204], ["Si", 0.3551, 0.5078, 0.6347], ["Si", 0.8861, 0.7339, 0.7934], ["O", 0.1691, 0.0803, 0.6771], ["Si", 0.0764, 0.6781, 0.7141], ["N", 0.6703, 0.3418, 0.6195], ["Ta", 0.2725, 0.0444, 0.7055], ["O", 0.5374, 0.0012, 0.9655], ["O", 0.3073, 0.395, 0.7573], ["Si", 0.4317, 0.8735, 0.89], ["Ta", 0.1873, 0.2085, 0.7691], ["Si", 0.7878, 0.8499, 0.7499], ["N", 0.351, 0.1684, 0.7877], ["O", 0.4603, 0.847, 0.6577], ["O", 0.0122, 0.7544, 0.8146], ["Si", 0.4676, 0.1025, 0.7839], ["O", 0.1043, 0.3971, 0.7143], ["O", 0.3418, 0.6373, 0.6165], ["O", 0.7472, 0.7167, 0.8102], ["O", 0.2793, 0.4685, 0.8595], ["O", 0.0642, 0.2025, 0.9049], ["O", 0.8428, 0.5975, 0.7717], ["Ta", 0.4653, 0.789, 0.7764], ["O", 0.8061, 0.6702, 0.9659], ["N", 0.973, 0.2763, 0.854], ["O", 0.3454, 0.506, 0.9164], ["O", 0.7008, 0.8891, 0.6747], ["Si", 0.576, 0.7921, 0.6515], ["O", 0.0184, 0.7962, 0.6582], ["O", 0.3454, 0.0105, 0.663], ["O", 0.1055, 0.459, 0.7908], ["O", 0.8744, 0.3784, 0.6595], ["O", 0.2369, 0.4514, 0.6621], ["Si", 0.4994, 0.2416, 0.9447], ["Si", 0.2616, 0.5312, 0.8907], ["O", 0.8215, 0.1685, 0.9643], ["Si", 0.3677, 0.4213, 0.9426], ["O", 0.2948, 0.6653, 0.9648], ["O", 0.491, 0.6232, 0.658], ["Si", 0.1468, 0.8198, 0.9023], ["Ta", 0.7901, 0.0574, 0.6974], ["O", 0.7094, 0.6834, 0.7377], ["O", 0.1816, 0.8536, 0.6161], ["O", 0.4513, 0.69, 0.8082], ["O", 0.601, 0.2046, 0.7631], ["Ta", 0.1592, 0.4624, 0.7541], ["O", 0.0035, 0.5508, 0.6179], ["Si", 0.7896, 0.5865, 0.7389], ["O", 0.8031, 0.6341, 0.6165], ["Ta", 0.9933, 0.0222, 0.9221], ["N", 0.5049, 0.5264, 0.9655], ["Si", 0.6286, 0.2447, 0.7298], ["Si", 0.4764, 0.9982, 0.6491], ["O", 0.3325, 0.7019, 0.8842], ["Si", 0.7473, 0.2583, 0.6387], ["Ta", 0.0565, 0.3841, 0.6774], ["O", 0.6919, 0.6386, 0.8688], ["O", 0.3638, 0.1481, 0.9664], ["O", 0.0835, 0.7723, 0.8703], ["O", 0.723, 0.1757, 0.7166], ["O", 0.2795, 0.8642, 0.8296], ["O", 0.9072, 0.922, 0.8845], ["O", 0.0598, 0.5933, 0.683], ["O", 0.1137, 0.6789, 0.921], ["O", 0.0077, 0.0189, 0.9633], ["O", 0.4929, 0.0162, 0.6153], ["Si", 0.1163, 0.7373, 0.8385], ["O", 0.162, 0.8152, 0.9676], ["O", 0.6585, 0.8682, 0.7644], ["Ta", 0.5982, 0.6564, 0.8375], ["O", 0.9242, 0.6755, 0.717], ["O", 0.0156, 0.9975, 0.618], ["O", 0.3408, 0.1178, 0.851], ["O", 0.427, 0.3223, 0.9271], ["O", 0.636, 0.1295, 0.6604], ["O", 0.5263, 0.104, 0.8158], ["Ta", 0.6816, 0.0822, 0.9343], ["Ta", 0.163, 0.9934, 0.6401], ["N", 0.9479, 0.1783, 0.6764], ["O", 0.7307, 0.5266, 0.6621], ["O", 0.3499, 0.6492, 0.7512], ["O", 0.6413, 0.3364, 0.9654], ["O", 0.7031, 0.4202, 0.7277], ["O", 0.8218, 0.216, 0.9064], ["O", 0.3209, 0.9201, 0.9031], ["O", 0.8538, 0.9737, 0.7254], ["O", 0.0913, 0.4507, 0.8985], ["O", 0.4096, 0.9355, 0.7728], ["Si", 0.6495, 0.4879, 0.6311], ["O", 0.5016, 0.9885, 0.8643], ["Ta", 0.7091, 0.8149, 0.8903], ["Ta", 0.1207, 0.407, 0.8323], ["Ta", 0.9321, 0.6021, 0.6509], ["O", 0.5635, 0.8994, 0.9107], ["O", 0.8188, 0.1903, 0.6177], ["O", 0.0899, 0.5933, 0.7406], ["O", 0.7974, 0.9712, 0.925], ["Si", 0.976, 0.2822, 0.8902], ["O", 0.6518, 0.833, 0.6197], ["Si", 0.4103, 0.0176, 0.8413], ["O", 0.4728, 0.1694, 0.7128], ["O", 0.0116, 0.5213, 0.9662], ["O", 0.3087, 0.1442, 0.6169]]}, "definitions": "The barrier for holes is the channel's valence edge less the insulator's, and that for electrons is the insulator's conduction edge less the channel's. By our own rule, the glass's valence edge passes over one filled level for every 20 anions, which in oxides usually puts it 0.2 to 0.7 eV under the highest, and with nitrogen can put it further. Its conduction edge passes over up to as many empty levels that are spread over fewer than ten atoms.", "run_times": ["r²SCAN and HSE06 on the channel's crystal (8 atoms): 8 s on 16 vCPUs (Intel Xeon).", "melt, quench and vibrations of the glass with PET-MAD, 6 runs (108 atoms): 1,920 to 2,164 s each on 4 vCPUs (AMD EPYC).", "r²SCAN relaxation of the glass in the DFT code, 6 runs (108 atoms): 183 to 544 s each on 16 vCPUs (AMD EPYC, Intel Xeon).", "levels of the glass in the DFT code, once with HSE06 and twice with dielectric-dependent PBE0, 6 runs (108 atoms): 189 to 518 s each on 16 vCPUs (AMD EPYC, Intel Xeon).", "melt and quench of the insulator on the channel with PET-MAD, 10 runs (288 atoms): 819 to 2,105 s each on 16 vCPUs (AMD EPYC, Intel Xeon).", "r²SCAN relaxation of the stack in the DFT code, 10 runs (384 atoms): 202 to 443 s each on 16 vCPUs (AMD EPYC, Intel Xeon)."]}